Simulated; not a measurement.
{"formula": "Ca4PrO(BO3)3", "space_group": "Cm", "property": "surface energy and band edges", "of": {"face": "(1 1 -1)", "terminations": ["half a plane of Ca2O2, with Ca at 0.74 Å beneath it as cut", "half a plane of Ca2O2, with O at 0.62 Å beneath it as cut"]}, "method": {"name": "r²SCAN on a slab", "program": "our DFT code"}, "notes": ["The cut leaves half of one plane on each side, and a face that ends in a whole plane can have very different values.", "The cut breaks 14.8 Ca–O (2.33 to 2.58 Å) and 3.0 Pr–O (2.31 to 2.43 Å) bonds per nm², for the two new faces together.", "The slab's two sides differ, so its energy and stress are their means, and any pair of numbers is in the order of the terminations.", "The slab is bare and stoichiometric. A learned potential (PET-OMat) chose its cut.", "The remaining notes are on the crystal's structure and ground state.", "Pr is calculated as trivalent, with its 4f electrons held in the core, so their moment and levels are left out. Its PAW file is pslibrary's, regenerated with an added f projector that was set by agreement with VASP.", "Pr's filled 4f level can really lie above the anions' bands, and narrow the gap greatly.", "The gap in r²SCAN is usually too narrow, unless a real 4f level lies inside it."], "caution": "Some of these results are doubtful; see the notes after them.", "structure": {"cell": {"a": 8.139, "b": 16.001, "c": 3.617, "beta": 101.4}, "sites": [["Ca", "4b", 0, 0.1139, 0], ["Ca", "4b", 0.1275, 0.3184, 0.336], ["Pr", "2a", 0.3548, 0, 0.6662], ["B", "2a", 0.7399, 0, 0.3753], ["B", "4b", 0.3122, 0.1953, 0.7572], ["O", "2a", 0.1744, 0, 0.0841], ["O", "2a", 0.5671, 0, 0.277], ["O", "4b", 0.1587, 0.8308, 0.5583], ["O", "4b", 0.325, 0.4251, 0.4242], ["O", "4b", 0.3237, 0.27, 0.9473], ["O", "4b", 0.4537, 0.1467, 0.7606]], "relaxed_in": "r²SCAN", "starting_structure": "a measured one from the Crystallography Open Database", "slab": {"atoms": 90, "thickness_A": 17.1, "surface_cell": {"a": 8.23, "b": 8.98, "gamma": 65.9}}}, "values": {"mean_surface_energy_J_per_m2": null, "ionisation_energy_eV": null, "electron_affinity_eV": null}, "ground_state": {"method": "r²SCAN", "program": "our DFT code", "energy_above_hull_meV_per_atom": 0, "magnetic_order_without_4f_moments": "none"}, "notes_on_the_results": {"notes": ["As cut, the slab has an electric field inside, from a polar cut or from charge that passes between its sides, and it wasn't relaxed. Another termination of this face needn't have one. Such a field tilts a slab's levels, and makes its energy depend on its thickness. So its figures are unreliable, and none is given as a value."], "on_the_method": {"known_error": "None applies, since it gives no value."}}, "run_times": {"this_property": ["The learned potential PET-OMat, first guess at the structure, which DFT may not use (18 atoms): 10 s on 4 vCPUs (AMD EPYC).", "The learned potential PET-OMat, screening and relaxations of candidate slabs, 6 runs (at most 128 atoms): from 1.9 min (1 face) to 12 min (13 faces) on 16 vCPUs (AMD EPYC), summing to 32 min.", "Our DFT code, r²SCAN single point, 20 runs: from 31 s (18 atoms, 931 k-points) to 8.0 min (108 atoms, 42 k-points, cell with vacuum) on 16 vCPUs (AMD EPYC), summing to 47 min.", "Our DFT code, r²SCAN single point, 6 runs (18 atoms): from 20 s (63 k-points) to 56 s (72 k-points) on 4 vCPUs (Intel Xeon), summing to 4.1 min.", "Our DFT code, r²SCAN single point with band energies, 2 runs (18 atoms, bands at 1 k-point): 13 s (24 k-points) and 18 s (45 k-points) on 4 vCPUs (Intel Xeon).", "Our DFT code, HSE06 single point with band energies (18 atoms, 24 k-points, bands at 1 k-point): 54 s on 16 vCPUs (AMD EPYC).", "Together these used 22 vCPU-hours.", "These runs were for 8 cuts of its faces together."]}}